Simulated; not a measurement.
{"formula": "Pd2BiSb", "space_group": "P-6m2", "property": "band gap", "method": {"name": "HSE06, without phonons or spin–orbit coupling, but for the values that name the coupling", "program": "dft", "known_error": "In our tests HSE06 closed several narrow gaps, of up to 0.3 eV, and an optical one of 0.75 eV. A zero can also be false where the real crystal has a lower symmetry."}, "structure": {"cell": {"a": 4.18, "c": 5.723}, "sites": [["Pd", "2g", 0, 0, 0.257], ["Bi", "1c", "1/3", "2/3", 0], ["Sb", "1f", "2/3", "1/3", 0.5]], "relaxed_in": "r²SCAN", "starting_structure": "a calculated one from the Materials Project"}, "values": {"band_gap_eV": 0.0, "band_gap_with_spin_orbit_eV": 0.0}, "ground_state": {"method": "r²SCAN", "program": "dft", "energy_above_hull_meV_per_atom": 12, "band_gap_eV": 0.0, "band_gap_with_spin_orbit_eV": 0.0, "magnetic_order": "none"}, "notes_on_the_results": {"notes": ["When HSE06 is made self-consistent with spin–orbit coupling, there is still no gap.", "The remaining notes are on the crystal's structure and ground state.", "The crystal lies 12 meV per atom above another structure of this formula, one from Alexandria in space group Pbcm."]}, "run_times": {"this_property": ["HSE06 single point with band energies (4 atoms, 245 k-points, bands at 7 k-points): 30 s on 16 vCPUs (AMD EPYC).", "r²SCAN+SOC single point with band energies (4 atoms, 384 k-points, with a search for the band edges over many further k-points): 8 s on 16 vCPUs (AMD EPYC).", "HSE06+SOC single point with band energies (4 atoms, 245 k-points, bands at 2 k-points): 3.1 min on 16 vCPUs (AMD EPYC).", "Together these used 60 vCPU-minutes."]}}